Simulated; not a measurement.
{"formula": "Fe3NiN", "space_group": "Cmcm", "property": "magnetic ground state among collinear orders", "method": {"name": "r²SCAN", "program": "dft", "known_error": "On metals of V to Ni other than oxides and halides in our tests, it told rightly whether a magnet has a net moment or is an antiferromagnet in 82 of 96, made strong magnets' net moments 14% too large on average, and gave moments to 13 of 22 that have no magnetic order. Its competing phases and elements may have used any of our builds. Put on one zero, their energies agreed within 0.13 meV per atom in nine of ten, but about one magnetic run in fifty ended in another state."}, "notes": ["The moments are spins alone, and a site's is that within a sphere whose radius is about 0.4 of its atom's shortest bond.", "A label such as Fe1 counts that element's sites, in the structure's order.", "Moments that are too large can reverse the polarisation's sign, as they do in iron.", "In our tests r²SCAN made most magnetic metals' net moments too large, a few by over half. A weak moment can be several times too large, and even a large one may not be real."], "caution": "Some of these results are doubtful; see the notes after them.", "structure": {"cell": {"a": 2.684, "b": 9.848, "c": 7.902}, "sites": [["Fe", "4c", 0, 0.0214, 0.25], ["Fe", "8f", 0, 0.3593, 0.0252], ["Ni", "4c", 0, 0.7456, 0.25], ["N", "4a", 0, 0, 0]], "relaxed_in": "r²SCAN", "starting_structure": "a calculated one from the Alexandria database"}, "values": {"magnetic_order": "ferromagnetic", "kind_of_order_is_decided_in_this_method": true, "net_moment_μB_per_formula_unit": 8.97, "magnetisation_T": 2.0, "site_moments_μB": {"Fe1": 2.73, "Fe2": 2.58, "Ni": 0.95, "N": 0.05}, "spin_polarisation_at_fermi_level_percent": -50, "list_of_orders": [{"order": "parallel spins", "energy_meV_per_magnetic_atom": 0}, {"order": "spins opposed in none of the Fe2–Fe2 pairs at 2.57 Å, all of the Fe1–Fe2 pairs at 2.74 Å, all of the Fe2–Fe2 pairs at 2.80 Å, all at 3.88 Å and all of the Fe1–Fe1 pairs at 3.97 Å", "energy_meV_per_magnetic_atom": 66}, {"order": "spins opposed in none of the Fe2–Fe2 pairs at 2.57 Å, none of the Fe1–Fe2 pairs at 2.74 Å, all of the Fe2–Fe2 pairs at 2.80 Å, all at 3.88 Å and all of the Fe1–Fe1 pairs at 3.97 Å", "energy_meV_per_magnetic_atom": 99}]}, "measured": ["Measured on Fe3NiN (fcc): saturation moment per atom 1.43 μB.", "Measured on Fe3NiN (Pm-3m): saturation moment per atom 1.43 μB (powder).", "Measured on NiNFe3 (Pm-3m): saturation moment per atom 1.44 μB."], "ground_state": {"method": "r²SCAN", "program": "dft", "energy_above_hull_meV_per_atom": 89}, "notes_on_the_results": {"notes": ["By their coarse meshes of k-points, the list's energies can be several meV off.", "The polarisation is averaged over about 0.1 eV, and is negative since it favours the minority spin.", "Another structure of this formula, one from the Materials Project in space group Pm-3m, lies 32 meV per atom below the crystal.", "The pairs that N bridges at over 140° are Fe–N–Fe at 3.88 Å (180°) and 3.97 Å (180°).", "This is the lowest state found from 15 collinear starts. The list's distances and energies, per Fe or Ni atom, are from rougher runs with fewer k-points, on the structure relaxed from parallel spins. With the two compared states relaxed and with the full k-points, the best other state lies 49 meV per Fe or Ni atom higher. The list leaves out further states, from +106 up.", "The best other state, which lay at +66 meV per Fe or Ni atom in the rougher runs, has relaxed into a structure that differs from the ground state's by a strain of up to 2.3% and shifts of up to 0.15 Å. A start with parallel spins that is relaxed from there reaches no clearly lower form."]}}